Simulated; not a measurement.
{"formula": "Rb2S2", "space_group": "Immm", "property": "relaxed structure and formation energy", "method": {"name": "r²SCAN+rVV10", "program": "dft", "known_error": "On compounds with a large volume per atom in our tests, it missed measured formation enthalpies by 0.06 eV per atom and volumes by 1.7% on average. Its competing phases and elements may have used one too. Put on one zero, their energies agreed within 0.13 meV per atom in nine of ten, but about one magnetic run in fifty ended in another state."}, "notes": ["A learned potential took the relaxation's first steps, and DFT finished it. No distortion of lower symmetry was looked for, except any that an order of spins or orbitals brings, so the crystal may be unstable against one.", "The hull is built from a list of measured and predicted phases of these elements, in the same method. Most of those were relaxed by a learned potential and then loosely by DFT, which in a few left the potential's cell as it was.", "The formation energy is relative to bcc Rb and orthorhombic S₈.", "A real form can lie above another if it is made at high pressure or temperature. DFT can also misrank two forms, as r²SCAN puts rutile above anatase, and hcp Co above bcc.", "The gap in r²SCAN+rVV10 is typically 20 to 30% too narrow, by our tests."], "values": {"formation_energy_eV_per_atom": -1.09, "energy_above_hull_meV_per_atom": 15, "cohesive_energy_eV_per_atom": 3.04, "band_gap_eV": 1.94, "gap_is_direct": false, "least_direct_gap_eV": 2.13, "density_g_per_cm3": 2.68, "volume_Å3_per_atom": 36.36, "magnetic_order": "none", "dimensions_of_bonding": 3, "is_polar": false, "nearest_neighbours_Å": {"S–S": 2.12, "Rb–S": 3.32}, "neighbours": {"Rb": "6 S (4 at 3.32 and 2 at 3.33 Å)", "S": "1 S at 2.12 Å and 6 Rb (4 at 3.32 and 2 at 3.33 Å)"}, "shortest_distances_of_other_pairs_Å": {"Rb–Rb": 3.9}, "lowest_mixture_of_other_formulas": [{"formula": "Rb2S3", "space_group": "Cmc2_1", "share_of_atoms": 0.625, "formation_energy_eV_per_atom": -0.976, "structure_is_from": "the Materials Project"}, {"formula": "Rb2S", "space_group": "Fm-3m", "share_of_atoms": 0.375, "formation_energy_eV_per_atom": -1.227, "structure_is_from": "the Materials Project"}], "energy_above_that_mixture_meV_per_atom": -20}, "measured": ["Measured on Rb2S2 (phase not stated): density 2.79 g/cm³.", "Measured on RbS (R-3m): volume 39.38 Å³/atom (diffraction)."], "structure": {"cell": {"a": 4.942, "b": 6.856, "c": 8.585}, "sites": [["Rb", "4i", 0, 0, 0.2729], ["S", "4g", 0, 0.3453, 0]], "relaxed_in": "r²SCAN+rVV10", "before_relaxation": {"source": "a calculated one from the Materials Project", "space_group": "Immm", "cell": {"a": 4.995, "b": 6.855, "c": 8.715}, "sites": [["Rb", "4i", 0, 0, 0.2749], ["S", "4g", 0, 0.3456, 0]]}}, "notes_on_the_results": {"notes": ["The crystal lies 15 meV per atom above another structure of this formula, one built by analogy with a form of RbTe, in space group Pbam. That structure has a formation energy of −1.105 eV per atom and 28.8 Å³ per atom, and is listed with 8 atoms in its primitive cell. On its own mesh of k-points, that structure's gap is 2.0 eV in r²SCAN+rVV10.", "The relaxed crystal is itself among the listed phases, one from the Materials Project, and the Materials Project or the COD lists a sample in its space group.", "No moments survive from a start with parallel spins.", "The band gap is indirect, from the zone-boundary point k = (0, 0, 1) to a point near k = (0, 0.5, 0). The least direct gap lies at a point near k = (0, 0.5, 0). Here k is in the reciprocal axes of the conventional cell."]}, "run_times": {"relaxation_and_ground_state": ["r²SCAN+rVV10 single point (4 atoms, 72 k-points, spin-polarised): 7 s on 4 vCPUs (AMD EPYC).", "r²SCAN+rVV10 relaxation, 2 runs (4 atoms): 10 s (72 k-points, 7 steps) and 10 s (288 k-points, 2 steps) on 4 vCPUs (AMD EPYC).", "r²SCAN+rVV10 single point with band energies, 2 runs (4 atoms, 72 k-points): 5 s (bands at 22 k-points) and 7 s (bands at 77 k-points) on 4 vCPUs (AMD EPYC).", "Together these used 2.6 vCPU-minutes."]}}